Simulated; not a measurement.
{"material": "amorphous As₃₅In₁₇Se₄₈", "family": "selector and phase-change alloys", "design": {"base": "Se", "second": "As", "second_percent": 35, "third": "In", "third_percent": 17, "fourth": null, "fourth_percent": 0}, "nominal_atomic_percent": {"As": 35.0, "In": 17.0, "Se": 48.0}, "method": "One cell of this glass, which learned potentials quenched from the melt and DFT then relaxed. One cell's values scatter about the glass's. The melts were cooled under a load, which was chosen to bring six trial glasses near their measured densities. So fast a quench leaves more disorder than a real glass has, and the composition may really crystallise or unmix. VASP then calculated the cells in r²SCAN+rVV10 at one k-point, without spin. A cell counts as relaxed if no force is over 0.15 eV/Å. A learned potential proposes how the ions follow a strain or a field, and directions in which it slides are pinned. That can leave one cell's modulus a fifth too high. The moduli are Voigt's averages, an upper bound. Neighbours are counted within 0.4 Å of the sum of their covalent radii but not across four-membered rings, and their means are over the atoms. The mean bond length averages each kind of bond's median. The formation energy is from the elements' crystals and molecules, whose runs had their own cutoff and k-meshes, with no correction. The electrons' responses are plain r²SCAN's. The spectrum is of independent electrons on a finer mesh, with the empty bands raised by HSE06's shift. Tauc's line is fitted where α is 100,000 to 400,000 per cm. The index is at 1550 nm, from that spectrum alone. The index leaves out the defects' absorption, below the Tauc gap or under 0.25 eV in r²SCAN. A nearly gapless cell's index can be a fifth from the others'.", "check_against_measurements": {"summary": "Against measurements on chalcogenide films and glasses, this method's mean error, and its root-mean-square error in a change, were: density 3% low and 4% (32 cases, and 1 with no value); Young's modulus 14% low and 20% (32 cases); index 7% high and 11% (18 cases); dielectric constant κ 4% high and 24% (8 cases, and 2 with no value); Tauc gap 22% low and 29% (27 cases). Over amorphous materials of all sorts, they were 1% high and 2% for 50 bond lengths, and 1% high and 13% for 53 coordination numbers. Between like materials the Tauc gap did no better than predicting no change. There were too few cases to judge dielectric constant κ. No formation energy or thermal conductivity was compared.", "properties": {"density": {"bar": "met", "least_change_taken_as_resolved": "10%"}, "Young's modulus": {"bar": "missed, with an error in a change of 20%, against a bar of 13% and 44% for predicting no change", "least_change_taken_as_resolved": "22%"}, "refractive index": {"bar": "missed, with an error in a change of 11%, against a bar of 3.5% and 22% for predicting no change", "least_change_taken_as_resolved": "13%"}, "mean bond length": {"bar": "missed, with an error in a change of 2.7% among films, against a bar of 2% and 22% for predicting no change", "least_change_taken_as_resolved": "4%"}, "mean coordination number": {"bar": "missed, with an error in a change of 13% (15% among films), against a bar of 10% and 69% for predicting no change", "least_change_taken_as_resolved": "17%"}}, "failed": {"Tauc gap, between like materials": "an error in a change of 29%, against a bar of 9% and 24% for predicting no change"}}, "atoms_in_the_cell": {"As": 35, "In": 17, "Se": 48}, "density_g_per_cm3": 5.013, "youngs_modulus_gpa": 22.991, "mean_coordination": 3.08, "mean_bond_length_angstrom": 2.591, "formation_energy_ev_per_atom": -0.219, "bulk_modulus_gpa": 23.212, "shear_modulus_gpa": 8.611, "failures": [], "structure_from_the_learned_potential": {"cubic_cell_side_angstrom": 14.092, "positions_angstrom": {"As": [[5.817, 9.231, 4.47], [4.331, 12.58, 4.961], [0.605, 0.706, 10.867], [3.208, 10.531, 7.137], [3.976, 8.34, 0.749], [9.742, 6.733, 0.42], [12.526, 0.067, 7.983], [11.312, 5.898, 2.09], [12.746, 3.959, 13.265], [12.379, 1.33, 10.106], [6.35, 13.165, 3.704], [8.639, 4.86, 6.904], [12.869, 6.455, 13.149], [0.152, 3.616, 1.11], [3.93, 1.882, 9.794], [4.694, 3.162, 3.944], [8.44, 7.543, 2.404], [10.689, 10.865, 7.459], [12.861, 8.115, 3.517], [0.955, 7.577, 6.785], [11.797, 3.623, 1.412], [13.268, 1.909, 6.538], [12.227, 0.156, 1.002], [9.548, 5.811, 3.86], [0.75, 6.01, 1.294], [10.354, 0.528, 6.932], [1.777, 2.893, 10.557], [6.045, 4.796, 2.522], [13.06, 0.728, 4.344], [9.038, 12.715, 7.832], [0.737, 6.583, 3.711], [3.377, 8.17, 6.573], [5.573, 10.967, 6.308], [4.849, 0.41, 6.525], [5.35, 12.486, 13.958]], "In": [[1.673, 4.103, 5.881], [8.922, 11.023, 11.075], [10.027, 4.485, 10.233], [8.48, 11.139, 1.701], [9.055, 0.255, 13.437], [0.34, 11.225, 3.084], [13.596, 6.01, 9.688], [4.239, 4.471, 12.76], [1.495, 12.086, 13.516], [1.393, 8.981, 10.953], [5.786, 7.948, 11.653], [11.961, 10.618, 14.04], [8.612, 8.181, 8.439], [8.32, 4.654, 13.702], [2.397, 0.15, 2.364], [3.66, 12.835, 9.857], [6.206, 4.567, 9.585]], "Se": [[3.178, 5.967, 0.92], [12.352, 3.586, 9.195], [13.577, 4.774, 4.649], [9.015, 9.588, 6.303], [0.98, 13.438, 4.533], [6.14, 7.593, 0.098], [1.631, 5.627, 8.104], [6.923, 9.629, 10.004], [8.906, 13.718, 1.839], [6.929, 0.814, 5.387], [13.711, 9.813, 5.091], [1.522, 1.792, 6.925], [9.442, 2.662, 12.456], [2.709, 2.762, 2.627], [5.941, 10.522, 2.389], [10.362, 6.189, 7.962], [3.541, 10.126, 9.527], [0.492, 0.323, 0.357], [12.09, 12.12, 2.146], [6.064, 3.553, 0.44], [9.499, 13.354, 10.101], [11.444, 6.675, 11.187], [7.866, 5.879, 11.274], [3.441, 8.745, 4.222], [4.169, 6.136, 10.717], [3.556, 13.444, 12.532], [5.649, 2.518, 11.324], [0.927, 6.465, 11.93], [13.653, 9.015, 1.393], [2.226, 2.906, 12.897], [3.866, 5.134, 4.989], [13.956, 8.646, 8.706], [8.385, 3.124, 8.608], [9.909, 9.365, 2.953], [11.159, 13.452, 4.957], [5.775, 13.429, 8.491], [1.226, 13.278, 9.128], [4.505, 3.283, 7.987], [6.986, 13.145, 12.302], [8.248, 3.921, 3.107], [13.842, 10.848, 12.053], [6.792, 6.347, 7.504], [9.478, 10.031, 13.441], [10.719, 9.68, 9.582], [11.538, 13.421, 12.939], [5.212, 0.145, 1.663], [2.544, 11.498, 1.727], [3.519, 9.424, 12.69]]}}, "structure_relaxed_by_dft": {"cubic_cell_side_angstrom": 14.045, "positions_angstrom": {"As": [[5.786, 9.136, 4.381], [4.325, 12.458, 4.906], [0.617, 0.641, 10.844], [3.222, 10.526, 7.122], [4.085, 8.314, 0.713], [9.698, 6.684, 0.37], [12.455, 0.033, 7.998], [11.277, 5.935, 2.075], [12.786, 3.998, 13.256], [12.307, 1.28, 10.14], [6.336, 13.1, 3.654], [8.763, 4.797, 6.894], [12.89, 6.505, 13.111], [0.227, 3.722, 1.157], [3.899, 1.865, 9.729], [4.729, 3.05, 3.96], [8.349, 7.459, 2.34], [10.934, 10.951, 7.641], [12.793, 8.077, 3.549], [0.891, 7.568, 6.748], [11.826, 3.662, 1.446], [13.237, 1.894, 6.576], [11.885, 0.128, 1.159], [9.524, 5.78, 3.822], [0.852, 6.124, 1.23], [10.286, 0.555, 6.949], [1.725, 2.876, 10.468], [6.088, 4.649, 2.529], [12.96, 0.646, 4.386], [9.098, 12.64, 7.953], [0.758, 6.579, 3.702], [3.325, 8.145, 6.525], [5.597, 10.863, 6.261], [4.845, 0.325, 6.517], [5.164, 12.425, 13.924]], "In": [[1.771, 4.07, 5.911], [8.829, 11.006, 11.098], [9.947, 4.416, 10.303], [8.418, 11.091, 1.662], [8.88, 0.235, 13.272], [0.289, 11.193, 3.045], [13.441, 6.09, 9.585], [4.206, 4.504, 12.652], [1.249, 12.347, 13.393], [1.369, 9.029, 10.889], [5.653, 8.054, 11.485], [11.839, 10.591, 13.97], [8.779, 8.206, 8.391], [8.263, 4.589, 13.669], [2.3, 0.14, 2.383], [3.678, 12.875, 9.82], [6.198, 4.568, 9.477]], "Se": [[3.275, 5.945, 0.906], [12.268, 3.548, 9.277], [13.621, 4.729, 4.622], [9.392, 9.664, 6.317], [0.934, 13.341, 4.589], [6.224, 7.574, 13.984], [1.601, 5.64, 8.102], [6.94, 9.622, 9.817], [8.842, 13.714, 1.776], [6.937, 0.747, 5.343], [13.684, 9.793, 5.094], [1.541, 1.725, 6.913], [9.653, 2.645, 12.573], [2.731, 2.744, 2.621], [5.855, 10.49, 2.307], [10.477, 6.134, 8.007], [3.55, 10.102, 9.513], [0.245, 0.483, 0.516], [11.913, 11.995, 2.2], [5.999, 3.467, 0.407], [9.531, 13.363, 10.214], [11.383, 6.704, 11.196], [7.833, 5.824, 11.246], [3.407, 8.66, 4.167], [4.153, 6.149, 10.546], [3.454, 13.513, 12.475], [5.611, 2.53, 11.256], [0.931, 6.488, 11.814], [13.541, 8.967, 1.403], [2.185, 2.908, 12.805], [3.975, 5.084, 4.968], [13.886, 8.727, 8.624], [8.359, 3.069, 8.567], [9.765, 9.293, 2.986], [11.08, 13.29, 5.038], [5.844, 13.248, 8.416], [1.19, 13.133, 9.105], [4.506, 3.239, 7.882], [6.843, 12.992, 12.229], [8.334, 3.817, 3.018], [13.699, 10.856, 11.968], [6.957, 6.351, 7.404], [9.345, 9.902, 13.425], [10.772, 9.703, 9.731], [11.407, 13.33, 12.964], [5.141, 0.155, 1.623], [2.419, 11.519, 1.571], [3.543, 9.438, 12.656]]}}, "run_times": ["melt and quench on a learned NEP in LAMMPS, and an anneal on PET-MAD-S 1.6, 6 runs (100 atoms): 1,177 to 1,246 s each on 4 vCPUs (AMD EPYC).", "r²SCAN+rVV10 relaxation in VASP, 6 runs (100 atoms): 423 to 2,032 s each on 16 vCPUs (AMD EPYC, Intel Xeon).", "r²SCAN response to a field in VASP, 4 runs (100 atoms): 1,697 to 2,156 s each on 16 vCPUs (AMD EPYC, Intel Xeon).", "r²SCAN+rVV10 force constants in VASP, 4 runs (100 atoms): 422 to 799 s each on 16 vCPUs (AMD EPYC, Intel Xeon).", "r²SCAN+rVV10 elastic constants in VASP, 6 runs (100 atoms): 598 to 829 s each on 16 vCPUs (AMD EPYC, Intel Xeon).", "HSE06 levels in VASP, 4 runs (100 atoms): 183 to 218 s each on 16 vCPUs (AMD EPYC, Intel Xeon).", "r²SCAN optical spectrum in VASP, 4 runs (100 atoms): 402 to 527 s each on 16 vCPUs (AMD EPYC, Intel Xeon)."]}